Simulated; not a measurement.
{"formula": "Sr6CaZr(BO3)6", "space_group": "R-3", "property": "dielectric response", "method": {"name": "r²SCAN perturbation theory, at 0 K", "program": "dft", "known_error": "In our tests against measurements, in r²SCAN, electronic permittivities under 5, in transition metals' compounds, were typically 10% off (4 crystals), and static ones under 20 were 4% off (85, mostly measured at room temperature)."}, "notes": ["The indices and the reflectance, at normal incidence, hold well below the gap and above the vibrations, and the polarisability is by Clausius and Mossotti's relation. A single permittivity is a mean over directions, and the single index and the reflectance follow from the mean electronic permittivity. The principal indices are listed lowest first, and the birefringence is their spread.", "Tensors have x along a and y in the plane of a and b, and a Born tensor is that of the atom at its site's listed position, with a row for each direction of the field. An element's sites are numbered in the structure's order.", "The listed frequencies are harmonic, at Γ and transverse, with each degenerate set given once. Stability away from Γ wasn't calculated.", "The remaining notes are on the crystal's structure and ground state.", "The gap in r²SCAN is typically 20 to 30% too narrow, by our tests."], "structure": {"cell": {"a": 12.298, "c": 9.349}, "sites": [["Sr", "18f", 0.0365, 0.4664, 0.3133], ["Ca", "3a", 0, 0, 0], ["Zr", "3b", 0, 0, 0.5], ["B", "18f", 0.0598, 0.1968, 0.2371], ["O", "18f", 0.006, 0.264, 0.1906], ["O", "18f", 0.0353, 0.8673, 0.1531], ["O", "18f", 0.0449, 0.1601, 0.3819]], "relaxed_in": "r²SCAN", "starting_structure": "a calculated one from the Materials Cloud three-dimensional crystals database, as copied in the data set Massive Atomic Diversity"}, "values": {"static_permittivity": 11.9, "electronic_permittivity": 3.06, "ionic_permittivity": 8.85, "refractive_index": 1.75, "principal_refractive_indices": [1.741, 1.741, 1.767], "birefringence": 0.026, "reflectance_below_the_gap": 0.074, "electronic_polarisability_Å3_per_formula_unit": 39.7, "static_permittivity_tensor": [[12.0, 0, 0], [0, 12.0, 0], [0, 0, 11.7]], "electronic_permittivity_tensor": [[3.03, 0, 0], [0, 3.03, 0], [0, 0, 3.12]], "born_charges_e": [{"site": "Sr", "mean": 2.49, "tensor": [[2.54, 0.23, 0.08], [0.18, 2.53, 0.03], [0.13, -0.08, 2.4]]}, {"site": "Ca", "mean": 2.4, "tensor": [[2.22, -0.1, 0], [0.1, 2.22, 0], [0, 0, 2.75]]}, {"site": "Zr", "mean": 5.07, "tensor": [[5.07, 0.03, 0], [-0.03, 5.07, 0], [0, 0, 5.05]]}, {"site": "B", "mean": 2.12, "tensor": [[2.27, -0.81, -0.13], [-0.8, 1.38, -0.86], [-0.2, -0.57, 2.71]]}, {"site": "O1", "mean": -1.9, "tensor": [[-2.15, 0.42, -0.26], [0.57, -1.84, 0.33], [-0.32, 0.27, -1.71]]}, {"site": "O2", "mean": -1.86, "tensor": [[-1.84, -0.14, -0.09], [-0.26, -1.74, -0.3], [-0.23, -0.27, -1.98]]}, {"site": "O3", "mean": -2.1, "tensor": [[-1.5, 0.27, -0.18], [0.26, -2.09, 0.91], [-0.24, 1.04, -2.71]]}], "infrared_active_frequencies_cm-1": [81, 88, 108, 115, 144, 145, 166, 171, 186, 198, 210, 214, 236, 248, 263, 272, 307, 327, 345, 357, 573, 575, 616, 630, 737, 744, 926, 933, 1158, 1197, 1321, 1352], "permittivity_that_each_adds": [0.05, 0.92, 1.28, 0.94, 0.03, 0.58, 0.61, 0.0, 1.31, 0.16, 0.31, 0.08, 0.26, 0.13, 0.4, 0.21, 0.07, 0.0, 0.47, 0.42, 0.01, 0.03, 0.0, 0.02, 0.09, 0.0, 0.03, 0.01, 0.22, 0.05, 0.15, 0.0], "other_optical_frequencies_cm-1": [81, 96, 98, 127, 134, 148, 155, 174, 175, 194, 232, 232, 255, 266, 292, 329, 355, 372, 574, 577, 624, 635, 754, 760, 937, 961, 1163, 1273, 1335, 1338], "highest_polar_longitudinal_frequency_cm-1": 1380}, "ground_state": {"method": "r²SCAN", "program": "dft", "energy_above_hull_meV_per_atom": 0, "magnetic_order": "none"}, "notes_on_the_results": {"notes": ["Of the 8.85 that the ions add to the mean permittivity, 1.31 comes from the vibration at 186 cm⁻¹ (kinetic energy 56% O and 22% Ca), 1.28 from that at 108 cm⁻¹ (49% O and 35% Sr) and 0.94 from that at 115 cm⁻¹ (67% Sr and 22% O). The lowest vibration that adds 0.1 or more is at 88 cm⁻¹ (84% Sr), and adds 0.92. The polar vibrations' mean frequency, weighted by what each adds and taken over inverse squares, is 144 cm⁻¹.", "The lowest optical vibration's kinetic energy is 69% Sr and 30% O, and the highest one's 73% B and 27% O.", "The structure's symmetry forbids piezoelectricity."]}, "run_times": {"this_property": ["r²SCAN DFPT Γ-point phonons, permittivity and Born charges with their ground state (32 atoms, 3×3×3 k-mesh, further k-points of its own for the field's response): 59 s on 16 vCPUs (AMD EPYC)."]}}